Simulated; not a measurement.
{"formula": "CuGaTeSe", "space_group": "Cc", "property": "effective masses", "method": {"name": "r²SCAN+rVV10 without spin–orbit coupling or phonons, as the bare bands' conductivity masses, averaged over each edge's carriers at 300 K", "program": "The DFT code and BoltzTraP2 26.3.1"}, "notes": ["A carrier's mass is the harmonic mean over directions.", "The distance to the next band is the least at one k-point, among the states within 0.1 eV of the edge.", "Spin–orbit coupling on its heavy atoms can change the masses markedly.", "The remaining notes are on the crystal's structure and ground state.", "r²SCAN+rVV10 puts Cu's and Ag's filled d levels too high, so such a compound's gap is typically 0.6 to 1.1 eV too narrow, and can close."], "caution": "Some of these results are doubtful; see the notes after them.", "values": {"electron_mass_mₑ": 0.091, "electron_masses_by_direction_mₑ": {"along c": 0.082, "along b": 0.093, "normal to the bc plane": 0.099}, "electron_density_of_states_mass_mₑ": 0.084, "effective_density_of_conduction_states_at_300_K_per_cm3": 6.1e+17, "conduction_bottom_at": "Γ", "distance_to_the_next_conduction_band_eV": 1.11, "hole_mass_mₑ": 0.47, "hole_masses_by_direction_mₑ": {"at 18° from the normal to the bc plane": 0.29, "along b": 0.58, "at 18° from c": 0.85}, "hole_density_of_states_mass_mₑ": 0.58, "effective_density_of_valence_states_at_300_K_per_cm3": 1.1e+19, "valence_top_at": "Γ", "distance_to_the_next_valence_band_eV": 0.02}, "structure": {"cell": {"a": 8.189, "b": 8.187, "c": 7.026, "beta": 125.01}, "sites": [["Cu", "4a", 0, 0.138, 0], ["Ga", "4a", 0.0242, 0.3854, 0.4995], ["Te", "4a", 0.1337, 0.1195, 0.7503], ["Se", "4a", 0.1417, 0.3725, 0.2492]], "relaxed_in": "r²SCAN+rVV10", "starting_structure": "a calculated one from the Open Quantum Materials Database"}, "ground_state": {"method": "r²SCAN+rVV10", "program": "dft", "energy_above_hull_meV_per_atom": 14, "magnetic_order": "none"}, "notes_on_the_results": {"notes": ["The gap of these bands, 0.67 eV, is well under HSE06's with spin–orbit coupling, 1.22, so a light band's mass is probably too light."], "on_the_method": {"known_error": "These bands' gap is far from HSE06's, which our tests don't cover, and a light band's mass can then be off by a factor of two or more."}}, "run_times": {"this_property": ["r²SCAN+rVV10 single point with band energies, 5 runs (8 atoms, 128 k-points): from 9 s (bands at 72 k-points) to 19 s (bands at 262 k-points) on 16 vCPUs (AMD EPYC), summing to 80 s.", "r²SCAN+rVV10 single point with band energies (8 atoms, 128 k-points, bands at 18 k-points): 22 s on 4 vCPUs (AMD EPYC).", "BoltzTraP2, band interpolation and Boltzmann transport (8 atoms, 5 bands, 610 irreducible k-points): 30 s on 4 vCPUs (AMD EPYC).", "Together these used 25 vCPU-minutes."]}}